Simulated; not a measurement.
{"formula": "LiBaBiSe3", "space_group": "P2_1/m", "property": "orbital make-up of the electronic states", "method": {"name": "r²SCAN+rVV10, with Löwdin's projections of the states", "program": "our DFT code", "known_error": "In our tests on 61 crystals, our DFT code and VASP agreed within 0.05 eV on a centre and 1 point on a share nine times in ten, but another choice of orbitals often changes a share by 10 to 60% of itself, and typically moves a centre by 0.1 eV, or by 0.3 for an early metal's d and 0.7 for a metal's p."}, "notes": ["Our DFT code projects the states on free atoms' orbitals, made orthogonal by Löwdin's method, and our own script averages over energy, so counts and shares are approximate.", "A shell's centre is the mean energy of the middle 80% of its filled states, over all its element's atoms, and its marks are the means around their 10% and 90% points. Its count includes its share of the bonds, so a formally empty shell has one too.", "Energies are from the valence-band top, and states are counted down to −17 eV. A shell may have gaps between its marks, so its centre is a mean and needn't be a level. Weight in a distant band can pull a mark far out, and the centre too.", "The shares of the highest filled and the lowest empty state are means over any states that are degenerate with them. Those within 0.3 eV can differ, since a flatter band nearby can outweigh that state.", "The rest of the states lies in shells that aren't named, such as most elements' outer s, or in no orbital, as between the atoms. Most metals' empty p shells aren't projected on, so their neighbours' counts and shares take in part of that weight.", "The empty d shell of Ba is projected on for the shares, and not for the counts.", "The d shell of Ba is wide enough to take in part of the neighbours' states, so its weight in the filled states can be too high.", "These states are calculated without spin–orbit coupling, which would split Ba 5p, Bi 6p and Se 4p.", "The remaining notes are on the crystal's structure and ground state.", "Without spin–orbit coupling, the gap in r²SCAN+rVV10 of a compound of Pb, Bi or Po can be far wider than the real one, as it is in PbTe and Bi₂Te₃.", "With spin–orbit coupling a gap in r²SCAN+rVV10 is usually too narrow, so it needn't be nearer the real one than the gap without."], "values": {"filled_shells": {"Ba 5p": {"electrons_per_atom": 6.0, "centre_eV": -12.49, "lower_mark_eV": -13.1, "upper_mark_eV": -11.5}, "Bi 6s": {"electrons_per_atom": 2.0, "centre_eV": -9.81, "lower_mark_eV": -12.9, "upper_mark_eV": -3.0}, "Bi 6p": {"electrons_per_atom": 2.3, "centre_eV": null, "lower_mark_eV": null, "upper_mark_eV": -2.0}, "Se 4p": {"electrons_per_atom": 5.0, "centre_eV": -1.53, "lower_mark_eV": -3.4, "upper_mark_eV": -0.4}}, "shares_within_0.3_eV_of_the_valence_band_top_percent": {"Se 4p": 85, "Bi 6s": 8, "Ba 5d": 4, "the rest": 2}, "shares_within_0.3_eV_of_the_conduction_band_bottom_percent": {"Bi 6p": 58, "Se 4p": 16, "Ba 5d": 5, "the rest": 20}, "shares_of_the_highest_filled_state_percent": {"Se 4p": 87, "Bi 6s": 9, "Ba 5d": 2, "the rest": 2}, "shares_of_the_lowest_empty_state_percent": {"Bi 6p": 60, "Se 4p": 11, "Ba 5d": 5, "the rest": 24}}, "structure": {"cell": {"a": 8.87, "b": 4.285, "c": 9.272, "beta": 104.97}, "sites": [["Li", "2e", 0.0881, 0.25, 0.0932], ["Ba", "2e", 0.1967, 0.25, 0.7462], ["Bi", "2e", 0.6735, 0.25, 0.6575], ["Se", "2e", 0.1071, 0.25, 0.3733], ["Se", "2e", 0.5525, 0.25, 0.328], ["Se", "2e", 0.7939, 0.25, 0.9803]], "relaxed_in": "r²SCAN+rVV10", "starting_structure": "a calculated one from the Alexandria database"}, "ground_state": {"method": "r²SCAN+rVV10", "program": "our DFT code", "energy_above_hull_meV_per_atom": 18, "magnetic_order": "none"}, "notes_on_the_results": {"notes": ["Part of Bi 6p lies far down, among the s bands, which pull its lower mark down to −10.3 eV, and can pull its centre too, which comes out at −3.60 eV, so neither is given as a value.", "The highest energy at which Ba 5p holds most of the states is −12.22 eV, with no empty range between that and the next filled states."]}, "run_times": {"this_property": ["Our DFT code, r²SCAN+rVV10 single point with density of states, 2 runs (12 atoms, 54 k-points, 637-point k-mesh for the density of states): 46 to 66 s each on 16 vCPUs (Intel Xeon).", "Of these, the runs added for the analysis of the shells (methods run: r²SCAN+rVV10) used 18 vCPU-minutes.", "Of these, the runs added for the analysis of the band edges (methods run: r²SCAN+rVV10) used 12 vCPU-minutes.", "A calculation may also rest on runs that weren't added for it."]}}